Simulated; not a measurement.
{"formula": "Ag2BeSnTe4", "space_group": "I-42m", "property": "lattice thermal conductivity", "of": {"temperature_K": 600}, "method": {"name": "the phonons' Boltzmann equation with three-phonon, four-phonon and isotope scattering but none by electrons, and wave-like tunnelling between branches, on forces from r²SCAN+rVV10", "program": "The DFT code, phono3py 4.13 and FourPhonon 1.3, with our own scripts for the force constants", "known_error": "In our tests near 300 K, some in PBEsol, crystals that were too anharmonic for this method or had imaginary modes came out at 0.3 to 4 times the measured value."}, "notes": ["The crystal is taken as perfectly ordered, and any mixing of its elements on one kind of site, as in a solid solution, would usually lower the conductivity, and greatly if their masses differ widely.", "The supercells' electrons are smeared by 0.2 eV, which weakens any anomaly that comes from the Fermi surface.", "Wavevectors q are in the reciprocal axes of the conventional cell.", "The values leave out spin–orbit coupling.", "The remaining notes are on the crystal's structure and ground state.", "r²SCAN+rVV10 puts Cu's and Ag's filled d levels too high, so such a compound's gap is typically 0.6 to 1.1 eV too narrow, and can close."], "caution": "Some of these results are doubtful; see the notes after them.", "values": {"conductivity_W_per_m_K": null}, "structure": {"cell": {"a": 6.051, "c": 13.025}, "sites": [["Ag", "4d", 0, 0.5, 0.25], ["Be", "2a", 0, 0, 0], ["Sn", "2b", 0, 0, 0.5], ["Te", "8i", 0.226, 0.226, 0.1182]], "relaxed_in": "r²SCAN+rVV10", "starting_structure": "a calculated one, made by putting other elements into a structure from the Materials Project or the Crystallography Open Database and relaxing it with the learned potential PET-OMat"}, "ground_state": {"method": "r²SCAN+rVV10", "program": "dft", "energy_above_hull_meV_per_atom": 59, "magnetic_order": "none"}, "notes_on_the_results": {"notes": ["The conductivity isn't settled, since in displacements as large as thermal motion's at 600 K the cubic forces are 32.2% of the harmonic ones, and we trust force constants of the lattice at rest only up to 30%. Its phonons' widths are on average 7.6% of their frequencies. The fitted force constants give no imaginary phonon.", "The solution itself came to 0.87 W/(m K), as a mean over directions. That and the figures below may be far off, and count as no values. In our tests, crystals that were too anharmonic mostly came out at 0.4 to 0.9 times their measured conductivities, but CuI at 4 times. The force constants were fitted to the forces in 140 randomly displaced supercells, without the long-range forces of Born charges, which need a gap.", "By direction, the solution came to 0.96 W/(m K) in the plane of a and b, and 0.69 along c.", "In r²SCAN+rVV10 the crystal has no gap, or one of under 0.1 eV. Heat that electrons carry, which is most of a good metal's, is left out, and so is their scattering of phonons. In our test, InAs, InSb and black phosphorus, whose calculated gaps are under 0.1 eV, came within 13% of their measured conductivities. Cu, TiC and θ-TaN came within 15% of the lattice's part in published calculations that have that scattering, but W was 4 times as high. Al was about 2 to 3.5 times as high as published even without it. TiN, HfN, TaC and NbC, which were checked for their high values, were 4 to 9 times as high as published lattice parts.", "The heat capacity is 1.37 MJ/(m³ K). In displacements as large as classical thermal motion's, the cubic forces are 32% of the harmonic ones. The strongest bonds set that figure, which says little of a loosely held atom. Over all the modes, most of which carry little heat, the phonons' widths are on average 7.6% of their frequencies, and would be 4.0% without four-phonon scattering. Four-phonon collisions make 37% of the scattering of those that carry the heat.", "Half of the heat is carried by phonons below 24 cm⁻¹, and nine tenths below 60, in a spectrum that reaches 450 and whose widest gap runs from 179 to 371. Half is carried by free paths of over 17 nm, in modes that hold 0.77% of the heat capacity. Half is carried by phonons that are faster than 1.4 km/s, and half by those that live longer than 11 ps. These medians follow whichever modes still carry the heat, so more scattering can raise them.", "By frequency, in steps of 10 cm⁻¹ from zero, the shares of the heat are 15, 26, 18, 14, 10, 6, 5 and 2%, with 4% above 80. By branch, counted from the lowest at each wavevector, the first 6 carry 22, 26, 21, 6, 5 and 4%, and the other 18 together 15%.", "These are the 8 modes with the largest shares of the heat on this mesh of 1,210 wavevectors, each with its number of equivalent wavevectors, its frequency, speed and lifetime, and their joint share: branch 3 at q = (1/11, 0, 0), ×4, 16 cm⁻¹, 3.1 km/s, 43 ps, 5.8%; branch 2 at q = (1/11, 0, 0), ×4, 10 cm⁻¹, 1.8 km/s, 77 ps, 3.6%; branch 1 at q = (1/11, 0, 0), ×4, 9 cm⁻¹, 1.7 km/s, 86 ps, 3.4%; branch 1 at q = (1/11, 0, 1/5), ×8, 10 cm⁻¹, 1.3 km/s, 79 ps, 3.2%; branch 3 at q = (1/11, 0, 1/5), ×8, 24 cm⁻¹, 3.1 km/s, 13 ps, 3.1%; branch 3 at q = (0, 0, 1/5), ×2, 17 cm⁻¹, 3.3 km/s, 33 ps, 2.6%; branch 2 at q = (1/11, 1/11, 0), ×4, 13 cm⁻¹, 1.9 km/s, 60 ps, 2.5%; branch 2 at q = (1/11, 0, 1/5), ×8, 13 cm⁻¹, 1.6 km/s, 35 ps, 2.3%. The modes nearest Γ also stand for the longer waves that the mesh misses, so their shares, and those of the lowest frequencies, depend on the mesh. The four-phonon rates are sampled at random, so the lifetime and share of a mode that is scattered mostly that way can be far off.", "It would be 62% higher without four-phonon scattering, the same with one isotope of each element, and the same by relaxation times, which treat every collision as resisting the flow. Tunnelling between modes gives 14% of it, or 0.12 W/(m K), which is left out of the shares of the heat above. Our own correction for the longest sound waves, which phono3py's mesh samples poorly, gives 12% of the conductivity. In grains of 100 nm, whose walls scatter every phonon, it is 0.67 W/(m K), or 77% as much. Of the heat in those grains, tunnelling aside, half is carried below 32 cm⁻¹ and nine tenths below 62, and the lowest three branches carry 60%. With the bulk crystal's tunnelling, the conductivity within such a grain is 0.75 W/(m K) along a, 0.75 along b and 0.51 along c. Tunnelling isn't calculated again for the mean values without four-phonon scattering, with one isotope of each element and in grains, but is held at 0.12 W/(m K).", "By the fitted force constants, the lowest optical mode at Γ is 36 cm⁻¹, moving the atoms mostly perpendicular to c, with 47% of its kinetic energy on Te, 32% on Ag and 20% on Sn; and the lowest mode of the waves that double the cell, at q = (1/2, 1/2, 0), is 19 cm⁻¹, moving the atoms mostly perpendicular to c, with 56% of its kinetic energy on Ag and 44% on Te. Under 40 cm⁻¹ the fit can be off by tens of cm⁻¹, and can hide a weak instability.", "At 600 K its phonons are strongly damped. Heat then also shifts their frequencies, which is left out, and can change the value by a third or more.", "A separate calculation of its harmonic spectrum, by frozen waves, found no imaginary mode at its own wavevectors."]}, "run_times": {"this_property": ["Drawing of randomly displaced supercells: 1 s on 4 vCPUs (AMD EPYC).", "r²SCAN+rVV10 single point, 144 runs: from 15 s (32 atoms, 16 k-points) to 1.7 min (40 atoms, 60 k-points) on 16 vCPUs (AMD EPYC), summing to 77 min.", "phono3py and FourPhonon, phonon Boltzmann transport with three-phonon scattering and randomly sampled four-phonon processes, after a fit of force constants to given forces (8 atoms, 1,210 three-phonon q-points): 2.6 min on 16 vCPUs (AMD EPYC).", "Together these used 21 vCPU-hours."]}}